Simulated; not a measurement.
{"fragment": "Co(NO)", "formula": "CoNO", "face": "Co(0001)", "about": "Part of a network of reactions for the thermal atomic layer deposition of Co on itself. The slab was cut from the crystal at rev-vdW-DF2's lattice (a = 2.478, c = 4.003 Å), and is 6.0 Å thick, with its lowest 50% of atoms held. It's a magnet in rev-vdW-DF2, with up to 1.7 μB on an atom, and the learned potentials that proposed its structures take no spin. In rev-vdW-DF2's tests of this slab with Cl, CO and an adatom, a finer k-mesh than the energies' moved an energy of adsorption by up to 0.02 eV (1.2%), a wider cell (where the site was the same) by 0.01 eV (0.7%), and more held layers by 0.02 eV (0.9%), where the percentages are of those energies' mean size. r²SCAN+rVV10 makes the clean slab a stronger magnet than rev-vdW-DF2 does (1.80 μB an atom against 1.67), and can stand apart on it: counted from CH₄ and H₂, it puts a C atom 0.67 eV higher, against at most 0.13 on the pure metals without spin.", "method": "Plane-wave PAW DFT. rev-vdW-DF2 made the structures and vibrations, from starts that learned potentials proposed, and r²SCAN+rVV10, optB88-vdW and RPBE are single points on those structures. optB88-vdW is close kin to rev-vdW-DF2, so their agreement shows little, and RPBE has no dispersion, so it binds large fragments too weakly. A star marks what is adsorbed. Each fragment is alone in its cell on a clean face, where a film that grows is crowded and rough. Energies are electronic, with no zero-point energy unless they say so. The slab is Co64, with its lowest 32 atoms held, in a cell of 0.85 nm² by 22.5 Å, with a dipole correction. Its k-mesh is 2×2 shifted for structures and 3×3 shifted for energies, which are extrapolated from a Gaussian smearing of 0.2 eV. Each energy had a search for lower electronic states. rev-vdW-DF2's also tested for a magnet, and the other methods have spin only where it found one. Free molecules and solids were relaxed in rev-vdW-DF2 too, in cells and meshes of their own, and each method has one cutoff for them and the slab. Atoms count as bonded within 1.22 times the sum of their covalent radii plus 0.1 Å, and hollows of different stacking aren't told apart. Wavenumbers are with the slab held still, so by the reduced mass the stretch of a bond to one of its atoms is too low, by up to about half where that atom is much the lighter.", "search": "The learned potential PET-MAD relaxed 112 starts, which were made by docking it at random sites. It then tried 64 changes to the lowest. Another learned potential relaxed 144 more starts. DFT relaxed 5 of the proposed structures.", "known_errors": ["Against 9 binding energies of H, O and small molecules on Ru, Rh and Ir, derived from measurements, the mean absolute error was 0.33 eV (29% of the mean size) in rev-vdW-DF2, 0.49 (43%) in r²SCAN+rVV10, 0.33 (29%) in optB88-vdW and 0.29 (25%) in RPBE. In rev-vdW-DF2, all of them were too strong. RPBE's error is mostly that of NH₃ and two alkanes, which it binds too weakly or not at all. In rev-vdW-DF2, 7 differences between them of over 0.2 eV (0.61 on average) were 25% off, and 100% had the right sign. So rev-vdW-DF2 missed our pass mark (0.2 eV and 25%, with differences under 50% off and 85% right in sign). Trends between faces are barely tested. No measured case had a halogen, a precursor or a large ligand, or was on Mo or a compound.", "In all 26 whole reactions that were checked against tabulated enthalpies (of metal halides, carbonyls and RuO₄), all four methods put the way from the gaseous precursor to the film too far uphill, by a mean 1.6 to 1.9 eV a molecule (47% to 57% of the mean size). Their spread doesn't show this error, and how it's shared among the steps is unknown.", "A random 75 early fragments were searched again, about three times as hard and from another seed. In rev-vdW-DF2 that found a state over 0.1 eV lower (3% of a mean formation energy) in 6 of them, by at most 0.8 eV. The larger ones among them had had about 50 to 65 starts on PET-MAD, where later ones have 112."], "first_starts_that_became_something_else_on_PET-MAD": {"CoN* + O*": 3}, "formation_energy_eV": {"reaction": "Co(solid) + NH3(g) + H2O(g) → Co(NO)* + 2.5 H2(g)", "rev-vdW-DF2": 2.64, "r²SCAN+rVV10": 3.06, "optB88-vdW": 2.53, "RPBE": 3.34, "range": "0.81 eV, 28% of their mean size (0.53 eV without RPBE)", "signs": "agree"}, "in_rev-vdW-DF2": {"bonded": "Co to 3 Co; N to 3 Co", "bonds_to_the_slab_Å": {"Co1–Co(s)": [2.25, 2.29, 2.35], "N2–Co(s)": [1.85, 1.86, 1.86]}, "own_bonds_Å": {"Co1–O3": 1.97, "N2–O3": 1.31}, "bader_charge_e": -0.56, "bader_charges_e": {"Co1": 0.37, "N2": -0.39, "O3": -0.55}, "work_function_eV": {"clean": 5.21, "with_it": 5.03}, "d_band_centre_of_the_bonded_atoms_when_clean_eV": -1.39, "moment_of_the_cell_μB": {"clean": 106.89, "with_it": 106.67}, "largest_move_of_a_slab_atom_Å": 0.12, "wavenumbers_cm-1": "106 132 189 212 291 365 399 477 1065", "poses_and_their_eV_above_it_on_the_structures_mesh": [["Co to 3 Co; N to 3 Co", 0.0], ["Co to 3 Co; N to 3 Co", 0.12], ["Co to 3 Co; N to 2 Co; O to 1 Co", 0.4], ["Co to 3 Co; N to 2 Co; O to 1 Co", 0.43]], "structure_Å": "Co1 0.00 0.00 1.77; N2 -1.13 2.16 1.20; O3 -0.90 1.65 2.38; Co(s) -1.22 -0.71 0.01; Co(s) 1.36 -0.65 0.04; Co(s) 0.10 1.51 -0.02; Co(s) -2.44 1.48 0.06; Co(s) -1.16 3.68 0.12"}, "notes_on_the_results": {"doubts": ["It has a ligand that touches its Co only by another atom than the usual N, which is 2.50 Å away."]}, "run_times": ["a search for a fragment's poses with the learned potential PET-MAD (67 atoms): 333 s on 16 vCPUs (AMD EPYC).", "relaxations with a learned potential, and not DFT (67 atoms): 19 s on one shared H100.", "rev-vdW-DF2 relaxation of a slab, 6 runs (64 to 67 atoms): 82 to 337 s each on 16 vCPUs (AMD EPYC, Intel Xeon).", "rev-vdW-DF2 single point on a slab, with a search for lower electronic states, 3 runs (64 to 67 atoms): 138 to 321 s each on 16 vCPUs (Intel Xeon).", "r²SCAN+rVV10 single point on a slab, with a search for lower electronic states, 2 runs (64 to 67 atoms): 241 to 321 s each on 16 vCPUs (AMD EPYC).", "optB88-vdW single point on a slab, with a search for lower electronic states, 2 runs (64 to 67 atoms): 196 to 277 s each on 16 vCPUs (AMD EPYC, Intel Xeon).", "RPBE single point on a slab, with a search for lower electronic states, 2 runs (64 to 67 atoms): 124 to 203 s each on 16 vCPUs (AMD EPYC, Intel Xeon).", "rev-vdW-DF2 force constants of an adsorbate by finite differences in the DFT code (67 atoms): 318 s on 16 vCPUs (AMD EPYC)."]}